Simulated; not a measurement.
{"series": "Ions by the loss of H from M(MeCp)H, in the gas", "what_changes": "the central atom, M", "about": "These values are gathered from the members' own records, and the series may have further members that aren't given here. A pair of members is compared in the methods that have both. The methods disagree on it if two put it in opposite orders, each by more than any stated margin, and it's otherwise too close to tell if one is within that margin. Signs are counted likewise. A percentage is null where the mean size is within the margin. Agreement between methods doesn't show that they're right.", "quantities": [{"quantity": "the threshold at 0 K of dissociative attachment, with the electron on what is lost, in eV", "methods_and_checks": ["A threshold is the least energy that an electron has to bring for the parts at rest, with no barrier or resonance calculated, and a negative one means that the step gives out energy. Single points in PySCF, in a triple-zeta basis with diffuse functions (quadruple zeta for CCSD(T)), on ωB97X-D3(BJ) structures, with a shared spin–orbit shift and, unless the value is vertical, zero-point energy. A member may never have been made. Each ion has the lowest form that any start reached. Other isomers weren't searched for, and may lie lower. Thresholds of attachment aren't checked against measurements."], "members": [{"member": "e⁻ + Ru(MeCp)H → Ru(MeCp) + H⁻", "ωB97M-V": 2.44, "PBE0-D3(BJ)": 2.53, "r²SCAN-D4": 2.6, "B2GP-PLYP-D3(BJ)": 2.7, "CCSD(T)": 2.61}, {"member": "e⁻ + Co(MeCp)H → Co(MeCp) + H⁻", "ωB97M-V": 2.26, "PBE0-D3(BJ)": 2.42, "r²SCAN-D4": 2.4, "B2GP-PLYP-D3(BJ)": 2.16, "CCSD(T)": 2.27}, {"member": "e⁻ + Ni(MeCp)H → Ni(MeCp) + H⁻", "ωB97M-V": 2.06, "PBE0-D3(BJ)": 2.29, "r²SCAN-D4": 2.53, "B2GP-PLYP-D3(BJ)": 1.75, "CCSD(T)": 2.1}], "agreement": {"margin": 0.05, "all methods": {"on_each_member's_sign": {"agree": 3, "disagree": 0}, "on_each_pair's_order": {"agree": 2, "disagree": 1}}, "PBE0-D3(BJ) against ωB97M-V": {"on_each_member's_sign": {"agree": 3, "disagree": 0}, "on_each_pair's_order": {"agree": 3, "disagree": 0}, "mean_difference": 0.16, "mean_absolute_difference_as_percent_of_the_mean_size": 7.1, "mean_absolute_difference_in_changes_between_members_as_percent_of_their_mean_size": 36.8}, "r²SCAN-D4 against ωB97M-V": {"on_each_member's_sign": {"agree": 3, "disagree": 0}, "on_each_pair's_order": {"agree": 2, "disagree": 1}, "mean_difference": 0.257, "mean_absolute_difference_as_percent_of_the_mean_size": 11.4, "mean_absolute_difference_in_changes_between_members_as_percent_of_their_mean_size": 86.8}, "B2GP-PLYP-D3(BJ) against ωB97M-V": {"on_each_member's_sign": {"agree": 3, "disagree": 0}, "on_each_pair's_order": {"agree": 3, "disagree": 0}, "mean_difference": -0.05, "mean_absolute_difference_as_percent_of_the_mean_size": 9.9, "mean_absolute_difference_in_changes_between_members_as_percent_of_their_mean_size": 150.0}, "CCSD(T) against ωB97M-V": {"on_each_member's_sign": {"agree": 3, "disagree": 0}, "on_each_pair's_order": {"agree": 3, "disagree": 0}, "mean_difference": 0.0733, "mean_absolute_difference_as_percent_of_the_mean_size": 3.3, "mean_absolute_difference_in_changes_between_members_as_percent_of_their_mean_size": 42.1}}}, {"quantity": "the threshold at 0 K of dissociative ionisation, in eV", "methods_and_checks": ["A threshold is the least energy that an electron has to bring for the parts at rest, with no barrier or resonance calculated, and a negative one means that the step gives out energy. Single points in PySCF, in a triple-zeta basis with diffuse functions (quadruple zeta for CCSD(T)), on ωB97X-D3(BJ) structures, with a shared spin–orbit shift and, unless the value is vertical, zero-point energy. A member may never have been made. Each ion has the lowest form that any start reached. Other isomers weren't searched for, and may lie lower. The check that follows covers only the members that are marked as within it. On 16 measured thresholds of dissociative ionisation (of halomethanes, three hydrides and three carbonyls), ωB97M-V is off by a mean of 0.25 eV (2.1%), which passes the limit of 3% that was set beforehand, as do its trends."], "members": [{"member": "e⁻ + Ru(MeCp)H → Ru(MeCp)⁺ + H + 2 e⁻", "ωB97M-V": 8.76, "PBE0-D3(BJ)": 8.65, "r²SCAN-D4": 8.83, "B2GP-PLYP-D3(BJ)": 8.62, "CCSD(T)": 8.82}, {"member": "e⁻ + Co(MeCp)H → Co(MeCp)⁺ + H + 2 e⁻", "ωB97M-V": 9.57, "PBE0-D3(BJ)": 9.44, "r²SCAN-D4": 9.58, "B2GP-PLYP-D3(BJ)": 9.54, "CCSD(T)": 9.63}, {"member": "e⁻ + Ni(MeCp)H → Ni(MeCp)⁺ + H + 2 e⁻", "note": "The methods disagree on the spin of Ni(MeCp)⁺: the singlet is lower in B2GP-PLYP-D3(BJ), by up to 0.11 eV. The relaxed Ni(MeCp)⁺ is taken as the triplet in every method. ", "ωB97M-V": 9.53, "PBE0-D3(BJ)": 9.41, "r²SCAN-D4": 9.57, "B2GP-PLYP-D3(BJ)": 9.45, "CCSD(T)": 9.55}], "agreement": {"margin": 0.05, "all methods": {"on_each_member's_sign": {"agree": 3, "disagree": 0}, "on_each_pair's_order": {"agree": 2, "disagree": 0, "too_close_to_tell": 1}}, "PBE0-D3(BJ) against ωB97M-V": {"on_each_member's_sign": {"agree": 3, "disagree": 0}, "on_each_pair's_order": {"agree": 2, "disagree": 0, "too_close_to_tell": 1}, "mean_difference": -0.12, "mean_absolute_difference_as_percent_of_the_mean_size": 1.3, "mean_absolute_difference_in_changes_between_members_as_percent_of_their_mean_size": 2.5}, "r²SCAN-D4 against ωB97M-V": {"on_each_member's_sign": {"agree": 3, "disagree": 0}, "on_each_pair's_order": {"agree": 2, "disagree": 0, "too_close_to_tell": 1}, "mean_difference": 0.04, "mean_absolute_difference_as_percent_of_the_mean_size": 0.4, "mean_absolute_difference_in_changes_between_members_as_percent_of_their_mean_size": 7.4}, "B2GP-PLYP-D3(BJ) against ωB97M-V": {"on_each_member's_sign": {"agree": 3, "disagree": 0}, "on_each_pair's_order": {"agree": 2, "disagree": 0, "too_close_to_tell": 1}, "mean_difference": -0.0833, "mean_absolute_difference_as_percent_of_the_mean_size": 0.9, "mean_absolute_difference_in_changes_between_members_as_percent_of_their_mean_size": 13.6}, "CCSD(T) against ωB97M-V": {"on_each_member's_sign": {"agree": 3, "disagree": 0}, "on_each_pair's_order": {"agree": 2, "disagree": 0, "too_close_to_tell": 1}, "mean_difference": 0.0467, "mean_absolute_difference_as_percent_of_the_mean_size": 0.5, "mean_absolute_difference_in_changes_between_members_as_percent_of_their_mean_size": 4.9}}}, {"quantity": "the threshold at 0 K of dissociative attachment, with the electron on what remains, in eV", "methods_and_checks": ["A threshold is the least energy that an electron has to bring for the parts at rest, with no barrier or resonance calculated, and a negative one means that the step gives out energy. Single points in PySCF, in a triple-zeta basis with diffuse functions (quadruple zeta for CCSD(T)), on ωB97X-D3(BJ) structures, with a shared spin–orbit shift and, unless the value is vertical, zero-point energy. A member may never have been made. Each ion has the lowest form that any start reached. Other isomers weren't searched for, and may lie lower. Thresholds of attachment aren't checked against measurements."], "members": [{"member": "e⁻ + Ru(MeCp)H → Ru(MeCp)⁻ + H", "note": "The methods disagree on the spin of Ru(MeCp)⁻: the quintet is lower in ωB97M-V, by up to 0.05 eV. The relaxed Ru(MeCp)⁻ is taken as the triplet in every method.", "ωB97M-V": 2.84, "PBE0-D3(BJ)": 2.61, "r²SCAN-D4": 2.64, "B2GP-PLYP-D3(BJ)": 2.71, "CCSD(T)": 2.7}, {"member": "e⁻ + Co(MeCp)H → Co(MeCp)⁻ + H", "ωB97M-V": 2.38, "PBE0-D3(BJ)": 2.21, "r²SCAN-D4": 2.1, "B2GP-PLYP-D3(BJ)": 1.9, "CCSD(T)": 2.17}, {"member": "e⁻ + Ni(MeCp)H → Ni(MeCp)⁻ + H", "note": "The singlet of Ni(MeCp)⁻ lies too close to its triplet to be sure of its spin.", "ωB97M-V": 2.21, "PBE0-D3(BJ)": 2.12, "r²SCAN-D4": 2.3, "B2GP-PLYP-D3(BJ)": 1.54, "CCSD(T)": 2.09}], "agreement": {"margin": 0.05, "all methods": {"on_each_member's_sign": {"agree": 3, "disagree": 0}, "on_each_pair's_order": {"agree": 2, "disagree": 1}}, "PBE0-D3(BJ) against ωB97M-V": {"on_each_member's_sign": {"agree": 3, "disagree": 0}, "on_each_pair's_order": {"agree": 3, "disagree": 0}, "mean_difference": -0.163, "mean_absolute_difference_as_percent_of_the_mean_size": 6.6, "mean_absolute_difference_in_changes_between_members_as_percent_of_their_mean_size": 22.2}, "r²SCAN-D4 against ωB97M-V": {"on_each_member's_sign": {"agree": 3, "disagree": 0}, "on_each_pair's_order": {"agree": 2, "disagree": 1}, "mean_difference": -0.13, "mean_absolute_difference_as_percent_of_the_mean_size": 7.7, "mean_absolute_difference_in_changes_between_members_as_percent_of_their_mean_size": 58.7}, "B2GP-PLYP-D3(BJ) against ωB97M-V": {"on_each_member's_sign": {"agree": 3, "disagree": 0}, "on_each_pair's_order": {"agree": 3, "disagree": 0}, "mean_difference": -0.427, "mean_absolute_difference_as_percent_of_the_mean_size": 17.2, "mean_absolute_difference_in_changes_between_members_as_percent_of_their_mean_size": 85.7}, "CCSD(T) against ωB97M-V": {"on_each_member's_sign": {"agree": 3, "disagree": 0}, "on_each_pair's_order": {"agree": 3, "disagree": 0}, "mean_difference": -0.157, "mean_absolute_difference_as_percent_of_the_mean_size": 6.3, "mean_absolute_difference_in_changes_between_members_as_percent_of_their_mean_size": 14.3}}}]}